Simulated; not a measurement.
{"series": "Cl in place of Al at the grain boundaries of CuAl2 (θ phase)", "what_changes": "the boundary", "about": "These values are gathered from the members' own records, and the series may have further members that aren't given here. A pair of members is compared in the methods that have both. The methods disagree on it if two put it in opposite orders, each by more than any stated margin, and it's otherwise too close to tell if one is within that margin. Signs are counted likewise. A percentage is null where the mean size is within the margin. Agreement between methods doesn't show that they're right.", "quantities": [{"quantity": "segregation energy, in eV: the guest's lowest form at the boundary less its lowest in the bulk, so negative where it's bound", "methods_and_checks": ["r²SCAN relaxations, from a learned potential's search, with the other methods as single points on those structures, scaled to their own lattices. They're at 0 K, with one guest in a small periodic cell. A guest is kept to its named sort of site, in the bulk too, though it may prefer another. In our tests on 6 cases in conducting compounds, twice the area moved the lowest segregation energy by 0.03 eV on average (3% of the mean size, and at most 0.05 eV), and the change in the work of separation by 0.02 eV on average (2% of the mean size, and at most 0.03 eV). Harder searches on other potentials found a form over 0.05 eV lower, in the bulk or at the boundary, in 1 of 20 random cases, and on the faces in 1 of 20. The wider cells were of NiAl, RuAl and TiN, the searches were in those, ZrN and TaN, and neither had a silicide or an antisite. Too few measurements could be compared to pass or fail our segregation energies in conducting compounds. Against the only one, a loosely measured free energy in NiAl, r²SCAN bound the guest too strongly, by 438% of the measured size."], "members": [{"member": "(101)[010] symmetric tilt boundary", "r²SCAN": -1.12, "PBEsol": -1.05, "RPBE": -1.04}, {"member": "(112)[1-10] symmetric tilt boundary", "r²SCAN": -0.86, "PBEsol": -0.9, "RPBE": -0.83}, {"member": "Σ5 (310)[001] symmetric tilt boundary", "r²SCAN": -1.3, "PBEsol": -1.4, "RPBE": -1.19}, {"member": "(211) twin boundary", "r²SCAN": -0.69, "PBEsol": -0.79, "RPBE": -0.69}, {"member": "metastable form of the Σ5 (310)[001] symmetric tilt boundary", "note": "Some forms at the boundary were set aside, since their host stayed below the clean cell's energy without the guest. So that cell isn't its own lowest form.", "r²SCAN": -1.87, "PBEsol": -1.61, "RPBE": -1.52}], "agreement": {"margin": 0.05, "all methods": {"on_each_member's_sign": {"agree": 5, "disagree": 0}, "on_each_pair's_order": {"agree": 10, "disagree": 0}}, "PBEsol against r²SCAN": {"on_each_member's_sign": {"agree": 5, "disagree": 0}, "on_each_pair's_order": {"agree": 10, "disagree": 0}, "mean_difference": 0.018, "mean_absolute_difference_as_percent_of_the_mean_size": 9.8, "mean_absolute_difference_in_changes_between_members_as_percent_of_their_mean_size": 31.8}, "RPBE against r²SCAN": {"on_each_member's_sign": {"agree": 5, "disagree": 0}, "on_each_pair's_order": {"agree": 10, "disagree": 0}, "mean_difference": 0.114, "mean_absolute_difference_as_percent_of_the_mean_size": 9.8, "mean_absolute_difference_in_changes_between_members_as_percent_of_their_mean_size": 27.9}}}, {"quantity": "change in the ideal work of separation, in eV for each guest, when the boundary is parted into two free faces, with the guest in its lowest form on or just under either face", "methods_and_checks": ["r²SCAN relaxations, from a learned potential's search, with the other methods as single points on those structures, scaled to their own lattices. They're at 0 K, with one guest in a small periodic cell. A guest is kept to its named sort of site, in the bulk too, though it may prefer another. In our tests on 6 cases in conducting compounds, twice the area moved the lowest segregation energy by 0.03 eV on average (3% of the mean size, and at most 0.05 eV), and the change in the work of separation by 0.02 eV on average (2% of the mean size, and at most 0.03 eV). Harder searches on other potentials found a form over 0.05 eV lower, in the bulk or at the boundary, in 1 of 20 random cases, and on the faces in 1 of 20. The wider cells were of NiAl, RuAl and TiN, the searches were in those, ZrN and TaN, and neither had a silicide or an antisite. Too few measurements could be compared to pass or fail our changes to cohesion in conducting compounds. r²SCAN had the right sign for 0 of 2 guests that mechanical tests find to strengthen NiAl's boundaries, or for 2 of 2 with the guest left where the cut finds it. No other compound was checked."], "members": [{"member": "(101)[010] symmetric tilt boundary", "r²SCAN": -1.63, "PBEsol": -1.62, "RPBE": -1.72}, {"member": "(112)[1-10] symmetric tilt boundary", "note": "Relaxed again without the guest, the host of the lowest form on the faces ends in another form, 0.31 eV below the clean parted cell in r²SCAN. The guest's energies there count from that host. If it takes that form only once the guest has gone, they're too high by as much. So its faces are metastable, and the value of a guest that disturbs them is unsure by up to about 0.7 eV.", "r²SCAN": -2.86, "PBEsol": -2.62, "RPBE": -2.86}, {"member": "Σ5 (310)[001] symmetric tilt boundary", "r²SCAN": -2.04, "PBEsol": -1.82, "RPBE": -2.02}, {"member": "(211) twin boundary", "r²SCAN": -2.58, "PBEsol": -2.32, "RPBE": -2.42}, {"member": "metastable form of the Σ5 (310)[001] symmetric tilt boundary", "note": "Some forms at the boundary were set aside, since their host stayed below the clean cell's energy without the guest. So that cell isn't its own lowest form.", "r²SCAN": -1.46, "PBEsol": -1.59, "RPBE": -1.67}], "agreement": {"margin": 0.05, "all methods": {"on_each_member's_sign": {"agree": 5, "disagree": 0}, "on_each_pair's_order": {"agree": 9, "disagree": 0, "too_close_to_tell": 1}}, "PBEsol against r²SCAN": {"on_each_member's_sign": {"agree": 5, "disagree": 0}, "on_each_pair's_order": {"agree": 9, "disagree": 0, "too_close_to_tell": 1}, "mean_difference": 0.12, "mean_absolute_difference_as_percent_of_the_mean_size": 8.1, "mean_absolute_difference_in_changes_between_members_as_percent_of_their_mean_size": 26.9}, "RPBE against r²SCAN": {"on_each_member's_sign": {"agree": 5, "disagree": 0}, "on_each_pair's_order": {"agree": 9, "disagree": 0, "too_close_to_tell": 1}, "mean_difference": -0.024, "mean_absolute_difference_as_percent_of_the_mean_size": 4.5, "mean_absolute_difference_in_changes_between_members_as_percent_of_their_mean_size": 22.7}}}]}